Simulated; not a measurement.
{"formula": "K2UTiN4", "space_group": "P2/m", "property": "spin–orbit splittings at the band edges", "method": {"name": "r²SCAN with spin–orbit coupling", "program": "dft", "known_error": "In our tests on 11 semiconductors with no atom heavier than tellurium, r²SCAN's split-off energies were typically 5% under the measured ones (in Carrier and Wei, arXiv:cond-mat/0403409), while its gaps are usually too narrow, and its spin splittings have had only one test against measurement (Sakano et al., arXiv:1205.3005)."}, "notes": ["The bands, and so the gap, were made self-consistent with spin–orbit coupling, with no atom moved.", "The crystal has an inversion, which with time reversal keeps every level twofold, so no band's spins are split.", "Coordinates of k are in the reciprocal axes of the conventional cell.", "The remaining notes are on the crystal's structure and ground state.", "In our tests against measurement, r²SCAN bound U₂N₃ too strongly, by 0.12 to 0.15 eV per atom, though it had UN's formation energy right.", "With spin–orbit coupling a gap in r²SCAN is usually too narrow, so it needn't be nearer the real one than the gap without."], "values": {"r²SCAN_gap_without_the_coupling_eV": 0.74, "r²SCAN_gap_with_the_coupling_eV": 0.58, "valence_top_at": "zone-boundary point k = (0.5, 0.5, −0.5)", "conduction_bottom_at": "zone-boundary point k = (0.5, 0, −0.5)", "valence_spin_splitting_meV": 0, "valence_spin_splitting_coefficient_α_eV_Å": 0, "conduction_spin_splitting_meV": 0, "conduction_spin_splitting_coefficient_α_eV_Å": 0}, "structure": {"cell": {"a": 5.546, "b": 3.397, "c": 6.579, "beta": 106.01}, "sites": [["K", "1a", 0, 0, 0], ["K", "1e", 0.5, 0.5, 0], ["U", "1f", 0, 0.5, 0.5], ["Ti", "1g", 0.5, 0, 0.5], ["N", "2m", 0.2342, 0, 0.6648], ["N", "2n", 0.2753, 0.5, 0.3373]], "relaxed_in": "r²SCAN", "starting_structure": "a calculated one from the Alexandria database"}, "ground_state": {"method": "r²SCAN", "program": "dft", "energy_above_hull_meV_per_atom": 28, "magnetic_order": "none"}, "notes_on_the_results": {"notes": ["Without the coupling, neither edge is a threefold level that lies clear of the other bands, so no split-off energy is given.", "The remaining notes are on the crystal's structure and ground state.", "At its size, the gap in r²SCAN is typically 20 to 40% too narrow, by our tests, and can be under half the real one."]}, "run_times": {"this_property": ["r²SCAN+SOC single point with band energies (8 atoms, 120 k-points, with a search for the band edges over many further k-points): 13 s on 16 vCPUs (Intel Xeon)."]}}